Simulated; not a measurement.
{"formula": "Sr2In3Bi3", "space_group": "Pmmm", "property": "surface energy and work function", "of": {"face": "(0 0 1)", "termination": "half a plane of InBi, with In at 2.28 Å beneath it as cut"}, "method": {"name": "r²SCAN+rVV10 on a slab", "program": "dft", "known_error": "In our r²SCAN tests, work functions were 0.2 eV too low on average and up to 0.7 (37 faces of 16 crystals), and five elements' mean surface energies within 21% of measurement; compounds' are untested."}, "notes": ["The surface stress is rough: in our test on one face of a metal, it went from 0.8 to 1.9 N/m with the mesh and the thickness.", "The cut leaves half of one plane on each side, and a face that ends in a whole plane can have very different values.", "The cut breaks 16.4 In–Bi (3.41 to 3.49 Å), 8.2 In–In (3.32 Å), 8.2 Sr–Bi (3.46 Å) and 8.2 Sr–In (3.54 Å) bonds per nm², for the two new faces together.", "The slab is bare and stoichiometric. A learned potential (PET-OMat) chose its cut and starting positions, from which r²SCAN+rVV10 relaxed it. A reconstruction may have been missed, and no other thickness was tried.", "The values leave out spin–orbit coupling."], "caution": "Some of these results are doubtful; see the notes after them.", "structure": {"cell": {"a": 4.817, "b": 5.058, "c": 9.866}, "sites": [["Sr", "2q", 0, 0, 0.2515], ["In", "1e", 0, 0.5, 0], ["In", "2t", 0.5, 0.5, 0.2312], ["Bi", "1b", 0.5, 0, 0], ["Bi", "1d", 0.5, 0, 0.5], ["Bi", "1g", 0, 0.5, 0.5]], "relaxed_in": "r²SCAN+rVV10", "starting_structure": "a calculated one from the Alexandria database", "slab": {"atoms": 32, "thickness_A": 19.7, "surface_cell": {"a": 5.06, "b": 9.63, "gamma": 90.0}}}, "values": {"surface_energy_J_per_m2": 0.72, "work_function_eV": 4.48, "tensile_surface_stress_averaged_over_directions_N_per_m": -0.1, "outer_atoms_move_out_from_slab_middle_A": {"In": -0.25, "Bi": 0.7}}, "ground_state": {"method": "r²SCAN+rVV10", "program": "dft", "energy_above_hull_meV_per_atom": 72, "magnetic_order": "none"}, "notes_on_the_results": {"notes": ["Relaxing moves In atoms by up to 1.5 Å, so the values are of a face that has rearranged, and may no longer end as it was cut.", "Another cut of this face gives 0.69 J/m², as the mean of its two sides.", "Another cut of this face gives 0.75 J/m², as the mean of its two sides."]}, "run_times": {"this_property": ["The learned potential PET-OMat, first guess at the structure, which DFT may not use (8 atoms): 6 s on 4 vCPUs (Intel Xeon).", "The learned potential PET-OMat, screening and relaxations of candidate slabs, 3 runs (at most 112 atoms): from 22 s (1 face) to 3.8 min (12 faces) on 16 vCPUs, summing to 4.8 min.", "r²SCAN+rVV10 relaxation in a fixed cell, 6 runs (cell with vacuum): from 20 s (16 atoms, 64 k-points, 4 steps) to 3.5 min (32 atoms, 32 k-points, 12 steps) on 16 vCPUs, summing to 8.8 min.", "r²SCAN+rVV10 single point, 10 runs: from 9 s (8 atoms, 936 k-points) to 3.1 min (32 atoms, 66 k-points, cell with vacuum) on 16 vCPUs, summing to 10 min.", "Together these used 6.3 vCPU-hours.", "These runs were for 6 cuts of its faces together."]}}